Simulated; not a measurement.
{"material": "amorphous Ta₃₇Si₃₅Zr₂₈ oxide", "family": "amorphous high-κ oxides", "design": {"base": "Zr", "second": "Si", "second_percent": 35, "third": "Ta", "third_percent": 37, "fourth": null, "fourth_percent": 0, "nitrogen": 0}, "nominal_atomic_percent": {"O": 68.6, "Si": 10.99, "Ta": 11.62, "Zr": 8.79}, "method": "One cell of this glass, which learned potentials quenched from the melt and DFT then relaxed. One cell's values scatter about the glass's. Springs kept the hot anions from pairing. So fast a quench leaves more disorder than a real glass has, and the composition may really crystallise or unmix. VASP then calculated the cells in r²SCAN+rVV10 at one k-point, without spin. A cell counts as relaxed if no force is over 0.15 eV/Å. A learned potential proposes how the ions follow a strain or a field, and directions in which it slides are pinned. That can leave one cell's modulus a fifth too high. The moduli are Voigt's averages, an upper bound. Neighbours are counted within 1.32 times the cation's usual distance to its three nearest anions, and their means are over the cations. The mean bond length averages each kind of bond's median. The formation energy is from the elements' crystals and molecules, whose runs had their own cutoff and k-meshes, with no correction. The electrons' responses are plain r²SCAN's. The spectrum is of independent electrons on a finer mesh, with the empty bands raised by HSE06's shift. Tauc's line is fitted where α is 30,000 to 200,000 per cm, and no gap is given where it ends well below the cells' lowest transitions. The index is at 633 nm, from ε∞ in a finite field, with that spectrum's dispersion.", "check_against_measurements": {"summary": "Against measurements on dense films and bulk glasses of oxides and oxynitrides, this method's mean error, and its root-mean-square error in a change, were: density 1% low and 5% (45 cases); Young's modulus 18% low and 21% (29 cases); index 1% high and 3% (34 cases); dielectric constant κ 3% low and 37% (76 cases); Tauc gap 13% low and 23% (31 cases, and 1 with no value). Over amorphous materials of all sorts, they were 1% high and 2% for 50 bond lengths, and 1% high and 13% for 53 coordination numbers. No formation energy or thermal conductivity was compared.", "properties": {"density": {"bar": "met", "least_change_taken_as_resolved": "12%"}, "Young's modulus": {"bar": "missed, with an error in a change of 21% (23% among films), against a bar of 11% and 64% for predicting no change", "least_change_taken_as_resolved": "26%"}, "refractive index": {"bar": "missed, with an error in a change of 4.1% among films, against a bar of 3.5% and 19% for predicting no change", "least_change_taken_as_resolved": "7%"}, "dielectric constant κ": {"bar": "missed, with an error in a change of 37% (45% among films), against a bar of 15% and 90% for predicting no change", "least_change_taken_as_resolved": "57%"}, "Tauc gap": {"bar": "missed, with an error in a change of 23%, against a bar of 9% and 39% for predicting no change", "least_change_taken_as_resolved": "26%"}, "mean bond length": {"bar": "missed, with an error in a change of 2.7% among films, against a bar of 2% and 22% for predicting no change", "least_change_taken_as_resolved": "4%"}, "mean coordination number": {"bar": "missed, with an error in a change of 13% (15% among films), against a bar of 10% and 69% for predicting no change", "least_change_taken_as_resolved": "17%"}}}, "atoms_in_the_cell": {"O": 70, "Si": 11, "Ta": 12, "Zr": 9}, "density_g_per_cm3": 5.128, "youngs_modulus_gpa": 77.176, "mean_coordination": 5.094, "mean_bond_length_angstrom": 1.908, "formation_energy_ev_per_atom": -3.125, "bulk_modulus_gpa": 45.174, "shear_modulus_gpa": 31.753, "failures": [], "structure_from_the_learned_potential": {"cubic_cell_side_angstrom": 11.347, "positions_angstrom": {"O": [[2.566, 1.584, 8.792], [2.343, 8.746, 6.666], [11.237, 7.412, 3.715], [6.418, 3.141, 11.138], [8.368, 8.125, 8.299], [9.977, 1.067, 10.938], [0.105, 1.093, 8.862], [7.181, 10.808, 3.353], [3.561, 0.017, 10.723], [6.354, 0.602, 0.451], [8.674, 6.992, 2.777], [5.803, 9.282, 4.917], [6.664, 5.855, 0.415], [6.439, 6.576, 6.301], [9.442, 5.283, 7.864], [1.921, 0.089, 6.932], [5.589, 8.868, 2.365], [4.108, 4.897, 5.882], [7.345, 10.084, 10.188], [2.049, 1.993, 1.648], [8.893, 0.754, 8.241], [6.013, 6.74, 9.235], [2.531, 6.54, 8.124], [2.03, 5.796, 4.191], [10.13, 9.809, 10.146], [11.202, 4.935, 2.992], [1.229, 6.22, 10.276], [0.842, 2.442, 5.084], [7.227, 4.255, 8.722], [0.601, 10.223, 4.978], [1.568, 8.927, 9.227], [0.175, 7.513, 7.477], [3.964, 4.661, 9.75], [3.846, 11.117, 1.988], [9.218, 6.894, 10.661], [7.406, 1.831, 4.893], [3.725, 10.606, 8.476], [4.711, 2.404, 1.571], [1.49, 3.984, 7.693], [9.498, 0.443, 4.32], [9.633, 3.018, 9.233], [8.659, 3.014, 6.819], [3.181, 3.195, 3.812], [10.694, 1.002, 6.287], [11.11, 8.771, 0.937], [0.112, 5.08, 5.795], [2.287, 0.461, 4.147], [2.651, 9.121, 0.569], [10.696, 2.808, 1.606], [7.204, 2.399, 2.256], [9.33, 9.259, 3.897], [6.555, 4.237, 4.171], [1.508, 6.62, 1.767], [1.336, 3.592, 10.434], [9.172, 4.855, 1.287], [9.283, 7.072, 5.353], [0.006, 0.238, 2.538], [7.929, 8.479, 0.649], [4.934, 6.922, 3.924], [8.887, 10.747, 1.72], [4.3, 11.092, 5.956], [7.43, 11.154, 6.282], [9.054, 3.547, 3.619], [1.035, 0.131, 11.204], [5.08, 1.082, 3.956], [5.115, 9.653, 0.021], [3.135, 2.418, 6.447], [5.477, 1.175, 8.415], [3.39, 9.105, 4.089], [5.795, 9.325, 8.119]], "Si": [[8.82, 10.679, 3.344], [10.034, 4.021, 2.386], [0.863, 6.198, 3.171], [6.189, 2.122, 1.003], [9.905, 1.39, 9.362], [8.693, 3.871, 8.215], [3.709, 10.316, 0.626], [1.722, 7.917, 7.937], [9.648, 7.68, 3.866], [4.895, 8.566, 3.762], [7.532, 2.968, 3.723]], "Ta": [[6.586, 7.725, 7.858], [5.526, 5.565, 5.03], [10.438, 6.26, 6.619], [3.499, 1.62, 2.798], [8.306, 6.489, 0.923], [8.687, 8.744, 10.124], [8.798, 1.175, 6.329], [6.06, 11.208, 4.944], [3.867, 1.001, 7.464], [2.154, 4.913, 9.287], [2.469, 10.159, 5.407], [0.3, 0.648, 4.332]], "Zr": [[10.71, 10.684, 0.723], [6.748, 10.063, 1.228], [1.061, 2.003, 7.244], [1.281, 7.767, 0.21], [1.913, 11.027, 9.408], [2.195, 4.113, 5.253], [5.448, 10.829, 9.613], [0.68, 2.198, 0.298], [5.938, 4.762, 10.152]]}}, "structure_relaxed_by_dft": {"cubic_cell_side_angstrom": 11.27, "positions_angstrom": {"O": [[2.554, 1.601, 8.722], [2.355, 8.681, 6.624], [11.151, 7.417, 3.649], [6.457, 3.13, 11.032], [8.358, 8.08, 8.16], [9.87, 1.045, 10.907], [0.083, 1.149, 8.84], [7.089, 10.757, 3.291], [3.529, 0.06, 10.663], [6.309, 0.589, 0.373], [8.606, 6.941, 2.763], [5.769, 9.194, 4.855], [6.628, 5.784, 0.473], [6.365, 6.488, 6.26], [9.357, 5.267, 7.851], [1.911, 0.088, 6.9], [5.564, 8.747, 2.311], [4.009, 4.863, 5.904], [7.32, 9.983, 10.097], [2.064, 1.907, 1.622], [8.804, 0.741, 8.212], [6.049, 6.757, 9.237], [2.547, 6.471, 8.068], [2.048, 5.872, 4.194], [10.119, 9.727, 9.997], [11.177, 4.891, 3.057], [1.153, 6.168, 10.172], [0.785, 2.438, 5.038], [7.101, 4.23, 8.583], [0.581, 10.152, 4.941], [1.636, 8.845, 9.212], [0.173, 7.512, 7.484], [3.929, 4.625, 9.721], [3.955, 11.059, 1.998], [9.166, 6.79, 10.529], [7.339, 1.788, 4.898], [3.73, 10.567, 8.417], [4.732, 2.427, 1.562], [1.414, 3.956, 7.655], [9.422, 0.498, 4.244], [9.478, 3.017, 9.244], [8.658, 2.988, 6.773], [3.112, 3.247, 3.74], [10.632, 0.92, 6.248], [10.94, 8.611, 0.898], [0.113, 5.12, 5.774], [2.281, 0.472, 4.108], [2.572, 9.123, 0.649], [10.661, 2.713, 1.752], [7.215, 2.317, 2.239], [9.231, 9.238, 3.866], [6.457, 4.153, 4.127], [1.494, 6.551, 1.713], [1.315, 3.555, 10.409], [9.195, 4.799, 1.296], [9.204, 7.08, 5.338], [0.004, 0.149, 2.484], [7.908, 8.391, 0.604], [4.859, 6.833, 3.882], [8.8, 10.679, 1.664], [4.261, 10.98, 5.907], [7.41, 11.0, 6.227], [8.98, 3.548, 3.665], [1.013, 0.104, 11.126], [5.042, 1.163, 4.008], [5.055, 9.566, 11.251], [3.083, 2.414, 6.361], [5.486, 1.205, 8.301], [3.355, 9.038, 4.016], [5.787, 9.301, 8.025]], "Si": [[8.734, 10.648, 3.285], [9.999, 3.978, 2.451], [0.874, 6.202, 3.152], [6.2, 2.107, 0.966], [9.796, 1.399, 9.337], [8.598, 3.857, 8.162], [3.684, 10.271, 0.638], [1.742, 7.855, 7.897], [9.563, 7.662, 3.844], [4.858, 8.465, 3.707], [7.472, 2.923, 3.713]], "Ta": [[6.551, 7.684, 7.778], [5.432, 5.478, 5.003], [10.344, 6.273, 6.62], [3.525, 1.644, 2.8], [8.292, 6.414, 0.91], [8.677, 8.642, 10.0], [8.745, 1.14, 6.3], [6.025, 11.124, 4.92], [3.851, 1.028, 7.389], [2.119, 4.856, 9.234], [2.459, 10.084, 5.351], [0.289, 0.644, 4.268]], "Zr": [[10.631, 10.554, 0.698], [6.699, 9.959, 1.183], [1.029, 1.987, 7.18], [1.259, 7.721, 0.173], [1.911, 10.963, 9.342], [2.135, 4.145, 5.203], [5.453, 10.794, 9.546], [0.649, 2.156, 0.335], [5.899, 4.761, 10.088]]}}, "run_times": ["melt and quench on the learned potential PET-MAD-S 1.6 (with VASP's single points, to correct its pressure), 6 runs (102 atoms): 6,924 to 9,572 s each on 4 vCPUs (AMD EPYC).", "r²SCAN+rVV10 relaxation in VASP, 6 runs (102 atoms): 489 to 3,442 s each on 16 vCPUs (AMD EPYC, Intel Xeon).", "r²SCAN response to a field in VASP, 4 runs (102 atoms): 1,768 to 2,749 s each on 16 vCPUs (AMD EPYC).", "r²SCAN+rVV10 force constants in VASP, 4 runs (102 atoms): 648 to 888 s each on 16 vCPUs (AMD EPYC).", "r²SCAN+rVV10 elastic constants in VASP, 5 runs (102 atoms): 842 to 1,259 s each on 16 vCPUs (AMD EPYC, Intel Xeon).", "HSE06 levels in VASP, 4 runs (102 atoms): 282 to 331 s each on 16 vCPUs (AMD EPYC).", "r²SCAN optical spectrum in VASP, 4 runs (102 atoms): 695 to 984 s each on 16 vCPUs (AMD EPYC).", "r²SCAN+rVV10 elastic constants in VASP, with no result: 1,198 s on 16 vCPUs (AMD EPYC).", "r²SCAN response to a field in VASP (again, by damped steps, as the Born charges had missed their sum rule) (102 atoms): 3,626 s on 16 vCPUs (AMD EPYC)."]}